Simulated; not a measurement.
{"formula": "Ba3NpO6", "space_group": "C2/m", "property": "effective masses", "method": {"name": "r²SCAN without spin–orbit coupling or phonons, as the bare bands' conductivity masses, averaged over each edge's carriers at 300 K", "program": "The DFT code and BoltzTraP2 26.3.1"}, "notes": ["A carrier's mass is the harmonic mean over directions.", "The distance to the next band is the least at one k-point, among the states within 0.1 eV of the edge.", "The masses are averaged over magnetic domains.", "The moments are held in their order, which a real crystal may have lost at 300 K. Another order, even of nearly the same energy, can halve or double a heavy mass.", "Values are capped at 50 mₑ. A heavier mass is only rough, and the interpolation's noise can make it far too light.", "In reality an actinide's 5f bands are much changed by spin–orbit coupling and by correlation, which are left out, so the figures for any edge that is made of them are only a rough guide.", "The remaining notes are on the crystal's structure and ground state.", "A partly filled 5f shell has several states in r²SCAN, and a calculation can end in one that is up to 0.1 eV per atom above the lowest, with another gap and another ranking of the magnetic orders.", "The ground state's moments on neptunium are the spins alone, without the orbital moments that spin–orbit coupling brings. The real moments on neptunium, and their order, may be quite different, or they may vanish.", "r²SCAN puts the filled 5f levels of neptunium too high and the empty ones too low, so the real gap may be much wider than r²SCAN's, as it was by 1.5 to 2 eV in our tests of three dioxides.", "With spin–orbit coupling a gap in r²SCAN is usually too narrow, so it needn't be nearer the real one than the gap without.", "r²SCAN can choose the wrong magnetic order, or give one to a crystal that really has none."], "caution": "Some of these results are doubtful; see the notes after them.", "structure": {"cell": {"a": 10.884, "b": 6.303, "c": 6.45, "beta": 123.9}, "sites": [["Ba", "2a", 0, 0, 0], ["Ba", "4i", 0.2457, 0, 0.7265], ["Np", "2d", 0, 0.5, 0.5], ["O", "4i", 0.2885, 0, 0.177], ["O", "8j", 0.067, 0.2709, 0.3514]], "relaxed_in": "r²SCAN", "starting_structure": "a calculated one from the Alexandria database"}, "values": {"electron_mass_mₑ": 24, "electron_masses_by_direction_mₑ": {"at 10° from c": 16, "along b": 28, "at 10° from the normal to the bc plane": 38}, "electron_density_of_states_mass_mₑ": 16, "effective_density_of_conduction_states_at_300_K_per_cm3": 1.6e+21, "distance_to_the_next_conduction_band_of_its_spin_eV": 0.0, "hole_mass_mₑ": "over 50", "hole_masses_by_direction_mₑ": {"along b": "over 50", "at 5° from the normal to the bc plane": "over 50", "at 5° from c": "over 50"}, "hole_density_of_states_mass_mₑ": 35, "effective_density_of_valence_states_at_300_K_per_cm3": 5.1e+21, "distance_to_the_next_valence_band_of_its_spin_eV": 0.61}, "ground_state": {"method": "r²SCAN", "program": "dft", "energy_above_hull_meV_per_atom": 10, "magnetic_order": "antiferromagnetic", "kind_of_order_is_decided_in_this_method": false}, "notes_on_the_results": {"notes": ["Holes: 20000 mₑ along b, 22000 at 5° from the normal to the bc plane and 29000 at 5° from c, with a harmonic mean of 23000. Their density-of-states mass, with all bands and valleys, is 34.7 mₑ. At the edge's own wavevector, the next band of its spin lies 0.91 eV lower. Among the states within 0.1 eV of the edge, that vertical distance falls to about 0.61 eV.", "HSE06 puts a band edge in another valley, so the masses may differ from these.", "The gap of these bands, 2.27 eV, is well under HSE06's, 4.10, so their edges may be other states than the real ones, or have other shapes.", "The magnetic cell is twice as large as the crystal's primitive cell. That folds the bands, so the next band can be the same one, brought from another wavevector.", "The remaining notes are on the crystal's structure and ground state.", "The crystal lies 10 meV per atom above another structure of this formula, one from our own calculations in space group P2_1/c.", "The magnetic order is undecided, since the lowest states are too close to rank with confidence."], "on_the_method": {"known_error": "We have no test on magnets or on bands as narrow as its electrons' and holes', whose masses depend strongly on the functional, and whose real carriers often hop as small polarons."}}, "run_times": {"this_property": ["r²SCAN single point with band energies, 4 runs (20 atoms, 108 k-points, spin-polarised): from 72 s (bands at 85 k-points) to 3.3 min (bands at 320 k-points) on 16 vCPUs, summing to 7.5 min.", "BoltzTraP2, band interpolation and Boltzmann transport (20 atoms, 16 bands, 159 irreducible k-points): 5 s on 4 vCPUs (Intel Xeon).", "Together these used 2.0 vCPU-hours."]}}